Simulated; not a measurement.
{"formula": "Y3ScSn2C", "space_group": "Immm", "property": "Bader charges", "method": {"name": "r²SCAN, with Bader's analysis of the density", "program": "our DFT code", "known_error": "In our tests on over 100 crystals, our DFT code's and VASP's mean charges of an element differed by 0.01 e in the median, and by about 0.3 e at most, in perchlorates, where our DFT code's match a calculation with all the electrons."}, "notes": ["Sites are numbered by element in the order of the structure's list, and are given only where an element's atoms differ by 0.05 e or more.", "A Bader charge is not an oxidation state: in a salt it's usually smaller, and in an alloy it also counts how the atoms share the space.", "Our own script averages the atoms' charges, and gives any maximum of the density on a bond between two like atoms of a non-metal or metalloid to those atoms.", "Electrons between the atoms, as in an electride, count as an atom's unless the density has a maximum there.", "The values leave out spin–orbit coupling."], "caution": "The crystal's structure or ground state is in some doubt; see the notes after the results.", "structure": {"cell": {"a": 4.559, "b": 4.758, "c": 15.879}, "sites": [["Y", "2a", 0, 0, 0], ["Y", "4j", 0.5, 0, 0.3408], ["Sc", "2c", 0.5, 0.5, 0], ["Sn", "4j", 0.5, 0, 0.1393], ["C", "2d", 0.5, 0, 0.5]], "relaxed_in": "r²SCAN", "starting_structure": "a calculated one from the Alexandria database"}, "values": {"mean_charges_e": {"Y": 1.67, "Sc": 1.57, "Sn": -2.15, "C": -2.29}, "charges_of_unlike_sites_e": {"Y1": 1.63, "Y2": 1.69}, "mean_basin_volumes_Å3": {"Y": 17.1, "Sc": 11.8, "Sn": 45.6, "C": 18.1}}, "ground_state": {"method": "r²SCAN", "program": "our DFT code", "energy_above_hull_meV_per_atom": 12, "magnetic_order": "none"}, "notes_on_the_results": {"notes": ["The remaining notes are on the crystal's structure and ground state.", "The ground state's bands, in r²SCAN, touch or overlap only slightly, and that functional can close a real gap."]}, "run_times": {"this_property": ["Our DFT code, r²SCAN single point with Bader charges (7 atoms, 512 k-points): 22 s on 4 vCPUs (AMD EPYC)."]}}